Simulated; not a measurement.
{"formula": "Nb3Se5Cl7", "space_group": "P2_1/m", "property": "spin–orbit splittings at the band edges", "method": {"name": "r²SCAN with spin–orbit coupling", "program": "dft", "known_error": "In our tests on 11 semiconductors with no atom heavier than tellurium, r²SCAN's split-off energies were typically 5% under the measured ones (in Carrier and Wei, arXiv:cond-mat/0403409), while its gaps are usually too narrow, and its spin splittings have had only one test against measurement (Sakano et al., arXiv:1205.3005)."}, "notes": ["The bands, and so the gap, were made self-consistent with spin–orbit coupling, with no atom moved.", "The crystal has an inversion, which with time reversal keeps every level twofold, so no band's spins are split.", "Coordinates of k are in the reciprocal axes of the conventional cell.", "The remaining notes are on the crystal's structure and ground state.", "The gap in r²SCAN+rVV10 is typically 20 to 30% too narrow, by our tests."], "values": {"r²SCAN_gap_without_the_coupling_eV": 1.25, "r²SCAN_gap_with_the_coupling_eV": 1.25, "valence_top_at": "near k = (0.52, 0, −0.29)", "conduction_bottom_at": "zone-boundary point k = (0, 0, 0.5)", "valence_spin_splitting_meV": 0, "valence_spin_splitting_coefficient_α_eV_Å": 0, "conduction_spin_splitting_meV": 0, "conduction_spin_splitting_coefficient_α_eV_Å": 0}, "measured": ["Measured: band gap 1.49 eV (monoclinic, 300 K)."], "structure": {"cell": {"a": 7.62, "b": 12.661, "c": 8.093, "beta": 106.88}, "sites": [["Nb", "2e", 0.0958, 0.25, 0.018], ["Nb", "4f", 0.4769, 0.1096, 0.4405], ["Se", "2e", 0.0719, 0.25, 0.7322], ["Se", "4f", 0.2112, 0.5298, 0.3728], ["Se", "4f", 0.3131, 0.026, 0.6548], ["Cl", "2e", 0.2103, 0.25, 0.3713], ["Cl", "2e", 0.5547, 0.25, 0.6833], ["Cl", "2e", 0.6754, 0.25, 0.3525], ["Cl", "4f", 0.1078, 0.6171, 0.9613], ["Cl", "4f", 0.3526, 0.1169, 0.0984]], "relaxed_in": "r²SCAN+rVV10", "starting_structure": "a measured one from the Crystallography Open Database"}, "ground_state": {"method": "r²SCAN+rVV10", "program": "dft", "energy_above_hull_meV_per_atom": 5, "magnetic_order": "none"}, "notes_on_the_results": {"notes": ["Without the coupling, neither edge is a threefold level that lies clear of the other bands, so no split-off energy is given."]}, "run_times": {"this_property": ["r²SCAN single point (30 atoms, 12 k-points): 20 s on 4 vCPUs (AMD EPYC).", "r²SCAN single point (30 atoms, 63 k-points): 11 s on 16 vCPUs (AMD EPYC).", "r²SCAN single point with band energies, 3 runs (30 atoms, 12 k-points): from 10 s (bands at 17 k-points) to 56 s (bands at 70 k-points) on 16 vCPUs, summing to 97 s.", "r²SCAN+SOC single point with band energies (30 atoms, 12 k-points, with a search for the band edges over many further k-points): 94 s on 16 vCPUs (AMD EPYC).", "Together these used 55 vCPU-minutes."]}}